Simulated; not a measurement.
{"formula": "SrBi2O4", "space_group": "I4_1", "property": "relaxed structure and formation energy", "method": {"name": "r²SCAN", "program": "dft", "known_error": "On oxides and halides in our tests, it missed measured formation enthalpies by 0.07 eV per atom and volumes by 1% on average. Its competing phases and elements may have used any of our builds. Put on one zero, their energies agreed within 0.13 meV per atom in nine of ten, but about one magnetic run in fifty ended in another state."}, "notes": ["The values with spin–orbit coupling rest on a further run, with no atom moved. All the others leave it out. In our tests on four compounds of Pb, formation energies lay 0.12 eV per atom below measured enthalpies on average without the coupling, and 0.03 below with it.", "The hull is built from a list of measured and predicted phases of these elements, in the same method. Most of those were relaxed by a learned potential and then loosely by DFT, which in a few left the potential's cell as it was.", "Without spin–orbit coupling, which lowers free atoms of Tl, Pb, Bi and Po, the cohesive energy is too high.", "A label such as O1 counts that element's sites, in the structure's order.", "The formation energy is relative to fcc Sr (ferromagnetic in r²SCAN, unlike the real metal; the moments lower that metal by about 8 meV per Sr atom), rhombohedral Bi and O₂ molecules.", "With spin–orbit coupling a gap in r²SCAN is usually too narrow, so it needn't be nearer the real one than the gap without."], "caution": "Some of these results are doubtful; see the notes after them.", "structure": {"cell": {"a": 6.901, "c": 11.013}, "sites": [["Sr", "4a", 0, 0, 0], ["Bi", "8b", 0.0454, 0.2527, 0.621], ["O", "8b", -0.0065, 0.295, 0.862], ["O", "8b", 0.142, 0.3278, 0.4376]], "relaxed_in": "r²SCAN", "before_relaxation": {"source": "a calculated one from the Alexandria database", "space_group": "I4_1", "cell": {"a": 7.323, "c": 10.304}, "sites": [["Sr", "4a", 0, 0, 0], ["Bi", "8b", 0.0235, 0.2462, 0.6242], ["O", "8b", 0.019, 0.2882, 0.8771], ["O", "8b", 0.0575, 0.257, 0.4062]]}}, "values": {"formation_energy_eV_per_atom": -1.742, "energy_above_hull_meV_per_atom": 113, "cohesive_energy_eV_per_atom": 4.27, "band_gap_eV": 2.82, "gap_is_direct": false, "least_direct_gap_eV": 2.84, "density_g_per_cm3": 7.21, "volume_Å3_per_atom": 18.73, "magnetic_order": "none", "formation_energy_with_spin_orbit_eV_per_atom": -1.627, "band_gap_with_spin_orbit_eV": 2.66, "least_direct_gap_with_spin_orbit_eV": 2.68, "dimensions_of_bonding": 3, "is_polar": true, "nearest_neighbours_Å": {"Bi–O": 2.1, "Sr–O": 2.54}, "neighbours": {"Sr": "6 O (2 at 2.54, 2 at 2.58 and 2 at 2.83 Å)", "Bi": "5 O at 2.10 to 2.69 Å", "O1": "3 Bi (1 at 2.10, 1 at 2.43 and 1 at 2.69 Å) and 1 Sr at 2.54 Å", "O2": "2 Bi at 2.19 and 2.20 Å (101° apart) and 2 Sr at 2.58 and 2.83 Å"}, "shortest_distances_of_other_pairs_Å": {"Bi–Bi": 3.4, "Sr–Bi": 3.81}, "lowest_mixture_of_other_formulas": [{"formula": "Sr2Bi2O5", "space_group": "Pnma", "share_of_atoms": 0.643, "formation_energy_eV_per_atom": -2.13, "structure_is_from": "the Materials Project"}, {"formula": "Bi2O3", "space_group": "P2_1/c", "share_of_atoms": 0.357, "formation_energy_eV_per_atom": -1.284, "structure_is_from": "the Materials Project"}], "energy_above_that_mixture_meV_per_atom": 86}, "measured": ["Measured on SrBi2O4 (C2/m): density 7.392 g/cm³ (from XRD lattice parameters)."], "notes_on_the_results": {"notes": ["DFT reaches this structure both by itself and after a learned potential has taken the relaxation's first steps. No distortion of lower symmetry was looked for, except any that an order of spins or orbitals brings, so the crystal may be unstable against one.", "The crystal's relaxation moved far from the starting structure.", "Through its 6 O, Sr shares edges with 4 Bi, and corners with 4 Sr (Sr–O–Sr 109°) and 6 Bi. Through its 5 O, Bi shares edges with 2 Sr and 3 Bi, and corners with 3 Sr and 2 Bi (Bi–O–Bi 102°).", "The crystal lies 113 meV per atom above another structure of this formula, one from the Materials Project in space group C2/m. That structure has a formation energy of −1.855 eV per atom and 19.0 Å³ per atom, and is listed with 14 atoms in its primitive cell. On its own mesh of k-points, that structure's gap is 3.2 eV in r²SCAN. The Materials Project or the COD lists a sample in that space group.", "No moments survive from a start with parallel spins.", "The band gap is indirect, from a point near k = (0.09, 0.39, 0) to the zone-boundary point k = (0.5, 0, 0.5). The least direct gap lies at the zone-boundary point k = (0.5, 0, 0.5). Here k is in the reciprocal axes of the conventional cell.", "Without spin–orbit coupling, a wide gap in r²SCAN of an oxide of Bi is typically within about 10% of the measured edge of absorption."]}, "run_times": {"relaxation_and_ground_state": ["The learned potential PET-MAD, first guess at the structure, which DFT may not use (14 atoms): 11 s on 4 vCPUs (Intel Xeon).", "r²SCAN single point, 4 runs (14 atoms): from 9 s (3×3×3 k-mesh) to 21 s (144 k-points) on 4 vCPUs (AMD EPYC), summing to 64 s.", "r²SCAN relaxation, 3 runs (14 atoms): from 10 s (3×3×3 k-mesh, 2 steps) to 21 s (3×3×3 k-mesh, 9 steps) on 4 vCPUs (AMD EPYC), summing to 50 s.", "r²SCAN single point with band energies, 2 runs (14 atoms, 32 k-points): 27 s (bands at 51 k-points) and 28 s (bands at 55 k-points) on 4 vCPUs (AMD EPYC).", "r²SCAN single point with band energies (14 atoms, 32 k-points, bands at 71 k-points): 15 s on 16 vCPUs (AMD EPYC).", "r²SCAN+SOC single point with band energies, 2 runs (14 atoms, 3×3×3 k-mesh): 13 s (with a search for the band edges over many further k-points) and 15 s (bands at 11 k-points) on 16 vCPUs (AMD EPYC).", "Together these used 23 vCPU-minutes."]}}